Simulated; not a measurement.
{"formula": "C12H18CdN2O6", "space_group": "C2/c", "property": "band gap", "method": {"name": "HSE06, without phonons or spin–orbit coupling, but for the values that name the coupling", "program": "dft", "known_error": "In our tests on crystals other than halides to which it gave 4 to 6 eV, HSE06 missed 14 measured band gaps by 0.4 eV on average, nearly always too narrow, and 28 edges of absorption by as much, either way."}, "notes": ["Coordinates of k are in the reciprocal axes of the conventional cell."], "caution": "The crystal's structure or ground state is in some doubt; see the notes after the results.", "values": {"band_gap_eV": 4.04, "gap_type": "direct", "valence_top_at": "zone-boundary point k = (0.5, 0.5, −0.5)", "conduction_bottom_at": "zone-boundary point k = (0.5, 0.5, −0.5)", "least_direct_gap_eV": 4.04, "band_gap_with_spin_orbit_eV": 4.04}, "structure": {"cell": {"a": 10.963, "b": 13.741, "c": 9.678, "beta": 115.29}, "sites": [["N", "8f", 0.055, 0.1794, 0.4008], ["H", "8f", 0.0426, 0.5105, 0.3921], ["H", "8f", 0.0548, 0.3486, 0.5244], ["H", "8f", 0.1091, 0.4442, 0.1905], ["H", "8f", 0.1086, 0.2352, 0.8728], ["H", "8f", 0.1228, 0.1099, 0.5848], ["H", "8f", 0.1798, 0.3661, 0.4609], ["H", "8f", 0.137, 0.387, 0.7659], ["H", "8f", 0.154, 0.322, 0.021], ["H", "8f", 0.2232, 0.1824, 0.2098], ["Cd", "4e", 0, 0.0376, 0.25], ["C", "8f", 0.0034, 0.4448, 0.173], ["C", "8f", 0.0327, 0.2632, 0.3345], ["C", "8f", 0.0707, 0.3568, 0.4212], ["C", "8f", 0.1842, 0.0624, 0.0569], ["C", "8f", 0.1908, 0.2816, 0.9489], ["C", "8f", 0.2277, 0.3537, 0.8538], ["O", "8f", 0.1157, 0.1811, 0.5566], ["O", "8f", 0.1416, 0.0034, 0.1279], ["O", "8f", 0.1622, 0.0529, 0.9193]], "relaxed_in": "r²SCAN+rVV10", "starting_structure": "a measured one from the Crystallography Open Database"}, "ground_state": {"method": "r²SCAN+rVV10", "program": "dft", "energy_above_hull_meV_per_atom": 200, "band_gap_eV": 3.02, "magnetic_order": "none"}, "notes_on_the_results": {"notes": ["The conduction bands are as low at the zone-boundary point k = (0, 1, 0), to within 0.01 eV.", "Spin–orbit coupling doesn't change the gap in r²SCAN on this structure, and so is taken not to change HSE06's.", "The remaining notes are on the crystal's structure and ground state.", "Its volume ends 6% smaller than in the measured structure from which it began."]}, "run_times": {"this_property": ["HSE06 single point with band energies (78 atoms, 12 k-points, bands at 3 k-points): 31 s on 32 vCPUs (AMD EPYC).", "r²SCAN single point, 2 runs (78 atoms): 9 s (16 k-points) and 21 s (84 k-points) on 16 vCPUs (AMD EPYC).", "r²SCAN single point with band energies, 2 runs (78 atoms, 16 k-points): 18 s (bands at 39 k-points) and 23 s (bands at 58 k-points) on 16 vCPUs (AMD EPYC).", "r²SCAN+SOC single point with band energies (78 atoms, 16 k-points, with a search for the band edges over many further k-points): 36 s on 16 vCPUs (AMD EPYC).", "Together these used 45 vCPU-minutes.", "Of these, the runs added for a study of the band edges with spin–orbit coupling (methods run: r²SCAN, r²SCAN+SOC) used 29 vCPU-minutes.", "A calculation may also rest on runs that weren't added for it."]}}